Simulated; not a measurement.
{"formula": "C4H10N8O8", "space_group": "P2_1/c", "property": "spin–orbit splittings at the band edges", "method": {"name": "r²SCAN with spin–orbit coupling", "program": "dft", "known_error": "In our tests on 11 semiconductors with no atom heavier than tellurium, r²SCAN's split-off energies were typically 5% under the measured ones (in Carrier and Wei, arXiv:cond-mat/0403409), while its gaps are usually too narrow, and its spin splittings have had only one test against measurement (Sakano et al., arXiv:1205.3005)."}, "notes": ["The bands, and so the gap, were made self-consistent with spin–orbit coupling, with no atom moved.", "The crystal has an inversion, which with time reversal keeps every level twofold, so no band's spins are split.", "The remaining notes are on the crystal's structure and ground state.", "In a crystal of molecules, the gap in r²SCAN+rVV10 was typically 35 to 45% narrower than by G₀W₀ in our tests."], "structure": {"cell": {"a": 7.597, "b": 6.284, "c": 12.989, "beta": 122.88}, "sites": [["C", "4e", 0.074, 0.0972, 0.0172], ["C", "4e", 0.2765, 0.0342, 0.025], ["H", "4e", 0.0069, 0.7216, 0.5516], ["H", "4e", 0.2336, 0.1034, 0.2161], ["H", "4e", 0.2374, 0.5454, 0.441], ["H", "4e", 0.3378, 0.1691, 0.4675], ["H", "4e", 0.3725, 0.5723, 0.6018], ["O", "4e", 0.0786, 0.1183, 0.7535], ["O", "4e", 0.1195, 0.5767, 0.9452], ["O", "4e", 0.3967, 0.7005, 0.2618], ["O", "4e", 0.4065, 0.511, 0.8582], ["N", "4e", 0.0248, 0.1632, 0.6478], ["N", "4e", 0.1345, 0.1836, 0.1353], ["N", "4e", 0.3984, 0.2186, 0.0349], ["N", "4e", 0.464, 0.695, 0.8558]], "relaxed_in": "r²SCAN+rVV10", "starting_structure": "a measured one from the Crystallography Open Database"}, "values": {"r²SCAN_gap_without_the_coupling_eV": 3.66, "r²SCAN_gap_with_the_coupling_eV": 3.66, "valence_top_at": "Γ", "conduction_bottom_at": "Γ", "valence_spin_splitting_meV": 0, "valence_spin_splitting_coefficient_α_eV_Å": 0, "conduction_spin_splitting_meV": 0, "conduction_spin_splitting_coefficient_α_eV_Å": 0}, "ground_state": {"method": "r²SCAN+rVV10", "program": "dft", "energy_above_hull_meV_per_atom": 599, "magnetic_order": "none"}, "notes_on_the_results": {"notes": ["Without the coupling, neither edge is a threefold level that lies clear of the other bands, so no split-off energy is given.", "The remaining notes are on the crystal's structure and ground state.", "Its volume ends 6% smaller than in the measured structure from which it began. The calculation leaves out thermal and zero-point expansion."]}, "run_times": {"this_property": ["r²SCAN single point, 2 runs (60 atoms): 6 s (18 k-points) and 23 s (72 k-points) on 16 vCPUs (Intel Xeon).", "r²SCAN single point with band energies, 2 runs (60 atoms, 18 k-points): 5 s (bands at 20 k-points) and 31 s (bands at 72 k-points) on 16 vCPUs.", "r²SCAN+SOC single point with band energies (60 atoms, 18 k-points, with a search for the band edges over many further k-points): 15 s on 16 vCPUs (AMD EPYC).", "Together these used 21 vCPU-minutes."]}}